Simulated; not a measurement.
{"formula": "MgCd4O5", "space_group": "I-4", "property": "surface energy and band edges", "of": {"face": "(1 1 0)", "termination": "half a plane of O, with Cd at 0.57 Å and O at 1.25 Å beneath it as cut"}, "method": {"name": "r²SCAN on a slab, with HSE06 for the band edges that are marked so", "program": "dft", "known_error": "In our tests on ten faces, ionisation energies were on average 0.4 eV off in HSE06 and 0.8 in r²SCAN, and up to 1.1 and 1.7 too low (MgO), and seven faces' affinities 0.3 and 0.4 eV off on average, and up to 0.9 and 1.2; the surface energy is untested."}, "notes": ["The cut leaves half of one plane on each side, and a face that ends in a whole plane can have very different values.", "The cut breaks 14.5 Cd–O (2.19 to 2.20 Å) bonds per nm², for the two new faces together.", "The slab is bare and stoichiometric. A learned potential (PET-OMat) chose its cut and starting positions, from which r²SCAN relaxed it, with its middle held. A reconstruction may have been missed.", "The remaining notes are on the crystal's structure and ground state.", "Another structure of this formula, one from Alexandria in space group I4/m, lies 56 meV per atom below the crystal.", "The gap of an oxide of Zn, Cd, In or tetravalent Sn in r²SCAN is often half the real one."], "caution": "Some of these results are doubtful; see the notes after them.", "structure": {"cell": {"a": 7.83, "c": 4.981}, "sites": [["Mg", "2a", 0, 0, 0], ["Cd", "8g", 0.1029, 0.2948, 0.5019], ["O", "2c", 0, 0.5, 0.25], ["O", "8g", 0.0898, 0.8146, 0.7725]], "relaxed_in": "r²SCAN", "starting_structure": "a calculated one, made by putting other elements into a structure from the Materials Project or the Crystallography Open Database and relaxing it with the learned potential PET-OMat", "slab": {"atoms": 80, "thickness_A": 22.1, "surface_cell": {"a": 4.98, "b": 11.07, "gamma": 90.0}}}, "values": {"surface_energy_J_per_m2": 1.24, "ionisation_energy_eV": 5.79, "electron_affinity_eV": 5.11, "ionisation_energy_hse06_eV": 6.38, "electron_affinity_hse06_eV": 4.74, "gap_at_face_eV": 0.68, "tensile_surface_stress_averaged_over_directions_N_per_m": 0.4, "outer_atoms_move_out_from_slab_middle_A": {"O": -0.22}}, "ground_state": {"method": "r²SCAN", "program": "dft", "energy_above_hull_meV_per_atom": 102, "magnetic_order": "none"}, "notes_on_the_results": {"notes": ["Relaxing forms new Cd–O bonds of 2.21 Å in place of severed ones.", "It moves Cd atoms by up to 1.9 Å, so the values are of a face that has rearranged, and may no longer end as it was cut."]}, "run_times": {"this_property": ["The learned potential PET-OMat, first guess at the structure, which DFT may not use (10 atoms): 17 s on 4 vCPUs (AMD EPYC).", "The learned potential PET-OMat, screening and relaxations of candidate slabs, 4 runs (at most 128 atoms): from 66 s (1 face) to 14 min (15 faces) on 16 vCPUs (AMD EPYC), summing to 18 min.", "r²SCAN relaxation in a fixed cell, 3 runs (10 k-points, cell with vacuum): from 36 s (60 atoms, 4 steps) to 2.8 min (90 atoms, 5 steps) on 16 vCPUs, summing to 4.8 min.", "r²SCAN relaxation in a fixed cell (60 atoms, 10 k-points, cell with vacuum, 5 steps): 99 s on 4 vCPUs (Intel Xeon 6975P-C).", "r²SCAN single point, 7 runs: from 37 s (10 atoms, 200 k-points) to 5.2 min (60 atoms, 18 k-points, cell with vacuum) on 4 vCPUs, summing to 11 min.", "r²SCAN single point, 13 runs: from 21 s (60 atoms, 4 k-points, cell with vacuum) to 8.2 min (100 atoms, 42 k-points, cell with vacuum) on 16 vCPUs (Intel Xeon), summing to 31 min.", "r²SCAN single point with band energies, 2 runs (bands at 18 k-points, cell with vacuum): 2.8 min (90 atoms, 12 k-points) and 3.0 min (80 atoms, 18 k-points) on 16 vCPUs (Intel Xeon).", "r²SCAN single point with band energies (10 atoms, 6×6×6 k-mesh, bands at 1 k-point): 15 s on 4 vCPUs (Intel Xeon).", "HSE06 single point, 3 runs: from 36 s (10 atoms, 6×6×6 k-mesh) to 4.7 min (60 atoms, 8 k-points, cell with vacuum) on 16 vCPUs (Intel Xeon), summing to 9.0 min.", "Together these used 19 vCPU-hours.", "These runs were for 5 cuts of its faces together."]}}